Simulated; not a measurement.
{"formula": "Rb4NaCe3Se8", "space_group": "R-3m", "property": "band gap", "method": {"name": "HSE06, without phonons or spin–orbit coupling", "program": "The DFT code, with its own PAW data", "known_error": "We have no test on such magnets, and in our tests on 44 magnetic insulators of 3d metals HSE06 missed the measured gap by 0.7 eV on average."}, "notes": ["The remaining notes are on the crystal's structure and ground state.", "r²SCAN leaves the 4f electron of trivalent Ce at the Fermi level, which can make an insulator a metal. A partly filled 4f shell has several states in r²SCAN, and a calculation can end in one that is up to 0.1 eV per atom above the lowest.", "r²SCAN+rVV10 can give a metal moments that are too large, or that the real one lacks, and can choose the wrong order."], "caution": "The crystal's structure or ground state is in some doubt; see the notes after the results.", "structure": {"cell": {"a": 8.646, "c": 23.474}, "sites": [["Rb", "3a", 0, 0, 0], ["Rb", "9e", 0.5, 0, 0], ["Na", "3b", 0, 0, 0.5], ["Ce", "9d", 0.5, 0, 0.5], ["Se", "6c", 0, 0, 0.2338], ["Se", "18h", 0.159, 0.841, 0.1011]], "relaxed_in": "r²SCAN+rVV10", "starting_structure": "a calculated one from the Alexandria database"}, "values": {"band_gap_eV": 1.46, "gap_type": null, "least_direct_gap_eV": null, "sizes_of_the_largest_moments_within_atomic_spheres_μB": {"Ce": 1.0}}, "ground_state": {"method": "r²SCAN+rVV10", "program": "dft", "energy_above_hull_meV_per_atom": 16, "band_gap_eV": 0.0, "magnetic_order": "ferromagnetic", "kind_of_order_is_decided_in_this_method": false}, "notes_on_the_results": {"notes": ["By itself the majority spin has a gap of 1.46 eV, and the minority spin one of 1.59.", "The band edges were sought over the whole zone, but the least direct gap wasn't.", "HSE06's state is the lowest that the DFT code found in a search among other orbitals, spin states and valences, in the ground state's cell and magnetic order.", "It lies 20 meV per atom below the state that HSE06 reaches without a search, which has no gap.", "That search began from unequal moments on like atoms, after one from the ground state's moments had ended higher.", "Atoms of Ce whose moments are alike in size in r²SCAN+rVV10, at about 0.42 μB, have from 0.00 to 1.00 μB in it.", "Its electrons have less symmetry than the structure, which wasn't relaxed in that state.", "A distortion would probably widen the gap.", "The search can miss a lower state, and doesn't try orders of the charges or orbitals that need a larger cell.", "The gap is from a k-mesh of 50 points, and changes by under 1% on one of 147.", "The structure was relaxed as a metal's, since r²SCAN+rVV10 leaves it no gap.", "The remaining notes are on the crystal's structure and ground state.", "The magnetic order is undecided, since the lowest states are too close to rank with confidence.", "The ground state's Fermi level lies less than 0.1 eV above a gap of about 0.7 eV, with 1 electron between them for every 16 atoms, and less than 0.1 eV below a gap of about 0.4 eV, with 2 holes between them for every 16 atoms."]}, "run_times": {"this_property": ["HSE06 single point (16 atoms, 50 k-points, spin-polarised): 4.0 min on 16 vCPUs (Intel Xeon).", "HSE06 first search for a lower state of the electrons (16 atoms, 50 k-points, spin-polarised): 54 min on 16 vCPUs (Intel Xeon).", "HSE06 single point from unequal moments, 2 runs (16 atoms, 50 k-points, spin-polarised): 76 s to 1.9 min each on 16 vCPUs (Intel Xeon).", "HSE06 search for a lower state of the electrons (16 atoms, 50 k-points, spin-polarised): 14 min on 16 vCPUs (Intel Xeon).", "HSE06 single point with a search for the band edges (16 atoms, 50 k-points, spin-polarised): 66 s on 16 vCPUs (Intel Xeon).", "HSE06 single point with a search for the band edges, on a denser k-mesh (16 atoms, 147 k-points, spin-polarised): 5.1 min on 16 vCPUs (Intel Xeon).", "Together these used 22 vCPU-hours."]}}